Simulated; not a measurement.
{"material": "amorphous Hf₀.₉Ti₀.₁O₂ on 4H-SiC", "family": "amorphous insulators on GaN and silicon carbide", "design": {"channel": "4H-SiC", "host": "Hf", "guest": "Ti", "share": 0.1, "nitrogen": 0}, "what": "one cell of amorphous Hf₀.₉Ti₀.₁O₂", "formula": "Hf30Ti3O66", "method": "Quenched from the melt with the learned potential PET-MAD, which also gave the vibrations, and relaxed with its cell in r²SCAN (our DFT code). The gap with vibrations is from one snapshot, so its difference from the gap at rest is noisy. A gap is at Γ. It passes over one filled level for every 20 anions, and up to as many empty ones that are spread over fewer than ten atoms. The optical permittivity is from r²SCAN in VASP.", "check_against_measurements": {"summary": "Barriers for holes were compared with 18 photoemission values from three groups, mostly of simple oxides on GaN. A change of insulator within one group's values was 0.63 eV off, against 1.03 eV for predicting no change, but among the metal oxides alone it was hardly better than predicting no change. Barriers for electrons failed the same check (1.6 eV off, no better than no change), and oxynitrides, the interface's own dipole and the other properties are unchecked.", "properties": {"barrier for holes": {"bar": "missed, with an error in a change of 0.63 eV, where 0.5 was allowed and predicting no change gives 1.03", "least_change_taken_as_resolved": "0.65 eV"}}, "failed": {"barrier for electrons": "an error in a change of 1.63 eV, against a bar of 0.50 and 1.60 for predicting no change"}}, "known_limit": "Against 12 measured cases on GaN and SiC, ten of this method's conduction edges were within about 0.8 eV, as often high as low. MgO's was about 3 eV too low, and that of an oxide of Al and Ti 1.5 eV too high. So a change in the barrier for electrons between insulators was no better than predicting none.", "caveats": ["By our own rule, a cell is partly crystallised if its cations' strongest Bragg peak is over half a perfect crystal's. Glassy ones have 0.15 to 0.4 of it, and some lie between.", "The hybrid's gaps of these glasses can miss those of real films by about 2 eV either way. Silica's is 9.9 eV against a measured 8.9 (Afanas'ev and Stesmans, 2000), and MgO's barriers on GaN are 2.3 eV for holes and 0.1 for electrons, against a measured 1.2 and 2.8 (Supardan and colleagues, 2019)."], "quench_ps": 14.1, "partly_crystallised": false, "density_g_cm3": 8.08, "optical_permittivity_zz": 4.014, "gap_ev": {"r2scan": 3.941, "hse06": 5.222, "dielectric_dependent_pbe0": 5.989, "dielectric_dependent_pbe0_with_vibrations": 6.001}, "cations": {"Hf": {"anions_around": 6.233, "median_bond_angstrom": 2.099}, "Ti": {"anions_around": 5.333, "median_bond_angstrom": 1.941}}, "largest_force_left_ev_angstrom": 0.05, "structure_from_learned_potential": {"lattice_angstrom": [[11.055, 0.0, 0.0], [0.0, 11.055, 0.0], [0.0, 0.0, 11.055]], "sites_fractional": [["O", 0.2336, 0.9521, 0.8156], ["O", 0.0967, 0.5499, 0.0156], ["O", 0.977, 0.9117, 0.9399], ["Hf", 0.7093, 0.6308, 0.3741], ["Hf", 0.5346, 0.7268, 0.6438], ["O", 0.8902, 0.6875, 0.0293], ["Hf", 0.6739, 0.1597, 0.6064], ["Hf", 0.5711, 0.2455, 0.2419], ["O", 0.2774, 0.4018, 0.9444], ["O", 0.507, 0.0865, 0.6023], ["Hf", 0.368, 0.8673, 0.1512], ["O", 0.7702, 0.4719, 0.4828], ["O", 0.0076, 0.3334, 0.8357], ["Hf", 0.1065, 0.3545, 0.0039], ["O", 0.7632, 0.2228, 0.956], ["O", 0.0764, 0.896, 0.163], ["O", 0.832, 0.5448, 0.2567], ["Ti", 0.143, 0.5756, 0.3173], ["O", 0.4215, 0.2411, 0.8094], ["O", 0.0658, 0.042, 0.6236], ["Hf", 0.312, 0.7417, 0.4534], ["Hf", 0.8592, 0.0618, 0.9619], ["O", 0.05, 0.2808, 0.5353], ["O", 0.2205, 0.1907, 0.7358], ["O", 0.2075, 0.8399, 0.5961], ["O", 0.949, 0.2169, 0.324], ["O", 0.2981, 0.3054, 0.4608], ["O", 0.2955, 0.0764, 0.5297], ["Hf", 0.5806, 0.2096, 0.9115], ["O", 0.8289, 0.9129, 0.2417], ["Hf", 0.8326, 0.3724, 0.872], ["O", 0.4958, 0.9469, 0.2613], ["Hf", 0.0476, 0.2111, 0.6966], ["O", 0.6887, 0.0888, 0.2381], ["Hf", 0.2792, 0.767, 0.7581], ["Hf", 0.2834, 0.5767, 0.0189], ["Hf", 0.3679, 0.2158, 0.6213], ["O", 0.9822, 0.961, 0.408], ["O", 0.4616, 0.3958, 0.305], ["Hf", 0.8469, 0.3673, 0.3548], ["O", 0.9356, 0.8253, 0.6733], ["O", 0.5268, 0.5824, 0.4116], ["Hf", 0.4426, 0.0049, 0.4354], ["Hf", 0.1527, 0.9774, 0.478], ["Hf", 0.4248, 0.4439, 0.4895], ["Hf", 0.0614, 0.7691, 0.0184], ["O", 0.4523, 0.82, 0.786], ["O", 0.9446, 0.0891, 0.8017], ["O", 0.1606, 0.104, 0.3274], ["O", 0.7987, 0.5182, 0.7774], ["O", 0.3731, 0.7197, 0.2714], ["O", 0.2519, 0.5199, 0.1996], ["O", 0.2508, 0.7559, 0.0468], ["O", 0.3562, 0.6699, 0.618], ["O", 0.0399, 0.6621, 0.202], ["O", 0.6643, 0.0806, 0.7893], ["Hf", 0.8328, 0.0769, 0.3513], ["Hf", 0.1217, 0.0897, 0.1458], ["O", 0.4917, 0.1624, 0.3769], ["O", 0.7511, 0.0031, 0.5159], ["Hf", 0.5869, 0.9224, 0.8683], ["O", 0.7596, 0.2214, 0.4522], ["O", 0.6918, 0.6771, 0.5609], ["O", 0.1351, 0.2843, 0.1736], ["O", 0.4527, 0.5577, 0.0934], ["O", 0.4698, 0.0493, 0.9141], ["O", 0.2818, 0.0166, 0.078], ["O", 0.6693, 0.8403, 0.719], ["O", 0.5548, 0.3215, 0.5792], ["O", 0.1149, 0.7535, 0.8385], ["O", 0.3425, 0.4049, 0.6559], ["O", 0.2918, 0.9102, 0.3684], ["O", 0.5977, 0.3857, 0.8573], ["O", 0.8501, 0.7455, 0.4208], ["O", 0.6539, 0.7427, 0.25], ["O", 0.7176, 0.3444, 0.2419], ["O", 0.5363, 0.5431, 0.6856], ["Hf", 0.9719, 0.8162, 0.2983], ["Hf", 0.0449, 0.9244, 0.7683], ["O", 0.043, 0.4492, 0.3468], ["O", 0.1274, 0.7296, 0.3956], ["O", 0.1483, 0.1739, 0.9721], ["O", 0.774, 0.2927, 0.7007], ["Hf", 0.6953, 0.4577, 0.6476], ["O", 0.7191, 0.9494, 0.9987], ["Hf", 0.4227, 0.4392, 0.81], ["Hf", 0.2954, 0.0998, 0.8939], ["Ti", 0.4195, 0.5534, 0.2494], ["Hf", 0.6529, 0.9057, 0.1749], ["O", 0.4802, 0.833, 0.5044], ["O", 0.9478, 0.1048, 0.1046], ["O", 0.9158, 0.41, 0.0377], ["O", 0.3432, 0.607, 0.8479], ["Hf", 0.1346, 0.2788, 0.3729], ["O", 0.5162, 0.2286, 0.0751], ["O", 0.5143, 0.8513, 0.0462], ["Ti", 0.9254, 0.5606, 0.1153], ["Hf", 0.7945, 0.8341, 0.5782], ["O", 0.2857, 0.5538, 0.419]]}, "structure_after_r2scan": {"lattice_angstrom": [[10.98, 0.188, 0.105], [0.188, 11.323, 0.166], [0.105, 0.166, 10.841]], "sites_fractional": [["O", 0.2268, 0.9536, 0.8216], ["O", 0.101, 0.5459, 0.0245], ["O", 0.9751, 0.914, 0.9502], ["Hf", 0.7159, 0.6318, 0.3782], ["Hf", 0.5332, 0.7224, 0.6472], ["O", 0.8957, 0.6892, 0.0269], ["Hf", 0.6754, 0.152, 0.5995], ["Hf", 0.5712, 0.2463, 0.2368], ["O", 0.2807, 0.4039, 0.9468], ["O", 0.5077, 0.0841, 0.5977], ["Hf", 0.3677, 0.8653, 0.1516], ["O", 0.7628, 0.465, 0.4811], ["O", 0.0067, 0.3331, 0.8375], ["Hf", 0.1082, 0.3574, 0.0015], ["O", 0.7592, 0.2168, 0.9598], ["O", 0.0888, 0.8965, 0.1651], ["O", 0.8332, 0.5409, 0.2558], ["Ti", 0.1476, 0.5789, 0.3239], ["O", 0.4152, 0.239, 0.8081], ["O", 0.0541, 0.05, 0.6241], ["Hf", 0.3075, 0.7463, 0.4573], ["Hf", 0.858, 0.0593, 0.9788], ["O", 0.0488, 0.2863, 0.5345], ["O", 0.2136, 0.189, 0.734], ["O", 0.2018, 0.8491, 0.6024], ["O", 0.9541, 0.2251, 0.3234], ["O", 0.3016, 0.3103, 0.4577], ["O", 0.2946, 0.0785, 0.5319], ["Hf", 0.5766, 0.2018, 0.9056], ["O", 0.8311, 0.9102, 0.2385], ["Hf", 0.8303, 0.3658, 0.8814], ["O", 0.4938, 0.9434, 0.2595], ["Hf", 0.038, 0.2135, 0.6975], ["O", 0.6879, 0.0881, 0.2239], ["Hf", 0.278, 0.7709, 0.7672], ["Hf", 0.2887, 0.5742, 0.0218], ["Hf", 0.3658, 0.2159, 0.6164], ["O", 0.9869, 0.9687, 0.3997], ["O", 0.4696, 0.3996, 0.306], ["Hf", 0.8402, 0.3653, 0.3465], ["O", 0.9289, 0.8391, 0.6758], ["O", 0.5325, 0.5812, 0.4062], ["Hf", 0.4418, 0.0036, 0.4351], ["Hf", 0.1519, 0.9882, 0.4813], ["Hf", 0.4296, 0.4462, 0.4928], ["Hf", 0.0649, 0.7734, 0.0245], ["O", 0.4508, 0.8184, 0.7919], ["O", 0.9463, 0.0924, 0.8174], ["O", 0.1686, 0.1132, 0.3305], ["O", 0.7897, 0.505, 0.7787], ["O", 0.3712, 0.7209, 0.2726], ["O", 0.2608, 0.5237, 0.207], ["O", 0.2579, 0.7529, 0.0377], ["O", 0.3528, 0.6778, 0.6246], ["O", 0.0413, 0.668, 0.2048], ["O", 0.6641, 0.0772, 0.784], ["Hf", 0.8392, 0.0827, 0.329], ["Hf", 0.1247, 0.0928, 0.1521], ["O", 0.4858, 0.1566, 0.3667], ["O", 0.7494, 0.0009, 0.5062], ["Hf", 0.5855, 0.9193, 0.8668], ["O", 0.7526, 0.2167, 0.4364], ["O", 0.6919, 0.6802, 0.5609], ["O", 0.1374, 0.2885, 0.172], ["O", 0.461, 0.5607, 0.0914], ["O", 0.4675, 0.0474, 0.9106], ["O", 0.2827, 0.0166, 0.0796], ["O", 0.6658, 0.8352, 0.7185], ["O", 0.5529, 0.312, 0.5788], ["O", 0.1091, 0.7571, 0.841], ["O", 0.3342, 0.4026, 0.6547], ["O", 0.2892, 0.9123, 0.3694], ["O", 0.595, 0.3742, 0.8432], ["O", 0.8563, 0.7437, 0.4223], ["O", 0.6592, 0.7438, 0.2513], ["O", 0.72, 0.3403, 0.2259], ["O", 0.5283, 0.5324, 0.6666], ["Hf", 0.9789, 0.8206, 0.3041], ["Hf", 0.0396, 0.9294, 0.7705], ["O", 0.0506, 0.4554, 0.3468], ["O", 0.1269, 0.7286, 0.403], ["O", 0.1444, 0.1758, 0.9771], ["O", 0.7834, 0.2803, 0.6956], ["Hf", 0.6919, 0.4387, 0.6512], ["O", 0.718, 0.9496, 0.9959], ["Hf", 0.4165, 0.4339, 0.8055], ["Hf", 0.2903, 0.0974, 0.8923], ["Ti", 0.4296, 0.5577, 0.2516], ["Hf", 0.6541, 0.9043, 0.1749], ["O", 0.4796, 0.832, 0.5075], ["O", 0.9419, 0.0977, 0.1307], ["O", 0.9162, 0.4148, 0.0384], ["O", 0.3475, 0.6033, 0.8467], ["Hf", 0.1383, 0.2863, 0.3714], ["O", 0.5099, 0.2297, 0.0712], ["O", 0.5172, 0.849, 0.0455], ["Ti", 0.9333, 0.5636, 0.1143], ["Hf", 0.791, 0.8352, 0.5755], ["O", 0.2911, 0.5603, 0.428]]}, "run_times": ["r²SCAN and HSE06 on the channel's crystal in our DFT code (8 atoms): 8 s on 16 vCPUs (Intel Xeon).", "melt, quench and vibrations of the glass with PET-MAD, 6 runs (99 atoms): 1,401 to 1,451 s each on 4 vCPUs (AMD EPYC).", "r²SCAN relaxation of the glass in our DFT code, 6 runs (99 atoms): 182 to 562 s each on 16 vCPUs (AMD EPYC).", "levels of the glass in our DFT code, once with HSE06 and twice with dielectric-dependent PBE0, 6 runs (99 atoms): 435 to 839 s each on 16 vCPUs (AMD EPYC, Intel Xeon).", "melt and quench of the insulator on the channel with PET-MAD, 10 runs (273 atoms): 812 to 2,491 s each on 16 vCPUs (AMD EPYC, Intel Xeon).", "r²SCAN relaxation of the stack in our DFT code, 10 runs (369 atoms): 227 to 455 s each on 16 vCPUs (AMD EPYC, Intel Xeon)."]}